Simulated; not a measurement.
{"material": "amorphous Hf₅₆Al₂₄Y₂₀ oxynitride with 17% N", "nominal_atomic_percent": {"Al": 9.09, "Hf": 21.21, "N": 10.56, "O": 51.57, "Y": 7.57}, "how_its_cells_were_made": "The learned potential PET-MAD-S 1.6 cooled 6 melts of about 100 atoms (starting temperature 4400 to 4500 K) at 97 to 99 K/ps, with its pressure corrected to DFT's, to 45% of their starting temperature, and then to 300 K in a few ps. VASP, in r²SCAN+rVV10 without spin, then relaxed each glass's atoms and volume at 0 K. Springs kept the hot anions from pairing. So fast a quench leaves more disorder than a real glass has, and the composition may really crystallise or unmix.", "cells": 6, "density": {"method": "The volume that VASP's r²SCAN+rVV10 gave after the learned potential's quench.", "known_error": "It was 4% from the measured density (root mean square) in 45 oxide glasses and dense films.", "g_per_cm3": 7.47}, "thermal_conductivity": {"method": "Calculated by the harmonic theory of Allen and Feldman, in r²SCAN+rVV10 without spin, by our plane-wave PAW DFT code. That relaxed each cell's atoms again at its volume, to 0.003 eV/Å, and found its force constants by perturbation theory, at 500 eV and Γ. They were interpolated to 4×4×4 wavevectors, with the long-ranged forces of the Born charges. A mode's diffusivity sums its couplings to the others by the heat flux, and we gave that sum's delta function a Gaussian's standard deviation of 1.1 to 1.2 meV, which is four spacings of the lower half of the modes. The modes have Bose–Einstein statistics, and the structure is frozen at every temperature. Anharmonicity, the long free paths of sound waves, any electrons' heat and a film's interfaces are left out.", "known_error": "It usually reads low, and it failed its check on films. For about 55 bulk oxide glasses at room temperature, it gave a median 0.8 of the measured value, and 0.65 to 1.1 for eight in ten. About a quarter of those were measured as diffusivities, which we multiplied by our own heat capacities. For 19 oxide and nitride films the median was 0.8 too, but that range was 0.5 to 1.6, and it predicted the changes between one laboratory's films no better than assuming none. In–Zn and In–Ga–Zn oxides read 0.45 to 0.75, and no oxide of Hf or Zr could be checked. Other temperatures are nearly unchecked, and the cold values can be much lower still, as Si₃N₄'s was at 100 K.", "numerical_tests": "In tests on three to fourteen oxide cells each, other k-points, a higher cutoff or HSE06 moved the value at 300 K by under 2%. Twice the atoms moved Al₂O₃'s by 2%, and SiO₂'s by −1 ± 8%. VASP's force constants, with our own sum, agreed within 3% in two cells.", "cautions": ["Some of these results are doubtful; see the notes after them."], "at_300_k_w_per_m_k": 0.797, "its_standard_error_over_the_cells": 0.02, "by_cell_at_300_k_w_per_m_k": {"1": 0.746, "2": 0.818, "3": 0.794, "4": 0.792, "5": 0.776, "6": 0.855}, "thermal_diffusivity_at_300_k_mm2_per_s": 0.328, "by_temperature_w_per_m_k": {"100 K": 0.381, "150 K": 0.532, "200 K": 0.648, "250 K": 0.734, "300 K": 0.797, "400 K": 0.876, "500 K": 0.921, "600 K": 0.947}, "notes_on_the_results": {"cautions": ["In cells 1 and 5, some interpolated modes away from Γ are imaginary, and are left out.", "In cell 5, halving or doubling the Gaussian changes the value at 100 K by 11%."]}}, "minimum_thermal_conductivity": {"method": "Cahill and Pohl's formula, for comparison, with the speeds of sound from Voigt's averages of VASP's r²SCAN+rVV10 elastic constants. For those a learned potential proposed how the ions follow a strain.", "known_error": "For about 75 oxides and nitrides, the value at 300 K was a median 1.0 times the measured one, and 0.7 to 1.6 for eight in ten. Such cells' Young's moduli average about a fifth under the measured ones, so the speeds are probably a tenth low.", "longitudinal_and_transverse_speeds_km_per_s": [5.11, 2.7], "at_300_k_w_per_m_k": 0.97, "at_high_temperature_w_per_m_k": 1.1}, "thermodynamics": {"method": "Our harmonic sums over the same r²SCAN+rVV10 modes of our DFT code, at constant volume.", "known_error": "They weren't checked against measurements. They leave out anharmonicity, expansion, the glass transition and the configurational entropy.", "heat_capacity_j_per_g_k": {"100 K": 0.132, "150 K": 0.199, "200 K": 0.253, "250 K": 0.295, "300 K": 0.325, "400 K": 0.365, "500 K": 0.388, "600 K": 0.402}, "vibrational_entropy_at_300_k_j_per_k_and_mole_of_atoms": 19.3, "zero_point_energy_mev_per_atom": 70.8}, "vibrations": {"method": "Our sums over the same harmonic r²SCAN+rVV10 modes and Allen–Feldman diffusivities of our DFT code, with the cells pooled. A participation ratio is 1 where all atoms share a mode's energy equally.", "known_error": "They weren't checked against measurements. In four cells of various glasses, VASP's wavenumbers agreed within about 5 cm⁻¹ (root mean square). So small a cell describes the lowest band poorly, and overstates a localised mode's participation ratio.", "columns": ["per cent of the modes", "their mean diffusivity in mm²/s", "per cent of the conductivity at 300 K", "their mean participation ratio at Γ", "per cent of the infrared intensity at Γ, by the Born charges of every cell"], "by_wavenumber_per_cm": {"0 to 50": [1.5, 0.901, 5.7, 0.16, 0.1], "50 to 100": [7.4, 0.467, 14.1, 0.23, 0.8], "100 to 150": [9.8, 0.368, 14.4, 0.24, 1.7], "150 to 200": [8.5, 0.337, 11.1, 0.32, 3.4], "200 to 250": [7.9, 0.284, 8.4, 0.35, 6.1], "250 to 300": [6.8, 0.268, 6.5, 0.36, 9.2], "300 to 350": [6.5, 0.287, 6.3, 0.36, 10.5], "350 to 400": [6.9, 0.291, 6.3, 0.35, 10.6], "400 to 450": [7.2, 0.297, 6.3, 0.33, 11.3], "450 to 500": [6.7, 0.3, 5.5, 0.33, 10.9], "500 to 550": [6.3, 0.292, 4.6, 0.3, 9.4], "550 to 600": [5.6, 0.272, 3.4, 0.29, 7.2], "600 to 650": [4.3, 0.277, 2.5, 0.27, 4.8], "650 to 700": [3.9, 0.278, 2.0, 0.26, 3.8], "700 to 750": [4.0, 0.232, 1.5, 0.23, 3.8], "750 to 800": [3.1, 0.197, 0.9, 0.15, 2.8], "800 to 850": [2.2, 0.148, 0.4, 0.1, 1.7], "850 to 900": [1.0, 0.091, 0.1, 0.05, 1.1], "900 to 950": [0.3, 0.059, 0.0, 0.03, 0.5], "950 to 1000": [0.1, 0.009, 0.0, 0.01, 0.1]}}, "dielectric_response": {"method": "Perturbation theory in r²SCAN+rVV10 by our DFT code, on a shifted 2×2×2 mesh, with the ions' part from the harmonic modes at Γ. One soft mode can dominate that part in a cell, so these are medians over every cell.", "known_error": "These weren't themselves checked against measurements. In 356 oxide cells both constants were a median 2% above those of a method in VASP, whose static constant erred by about 25% against measured oxides. That one was 1.6 to 1.8 times too high for five of nine films with much La or Zr, and only 0.4 to 0.6 of the four highest measured constants, those of Nb₂O₅, SrTa₂O₆, LaLuO₃ and a bismuth borate.", "electronic_dielectric_constant": 4.39, "static_dielectric_constant": 19.1, "mean_born_charges_e": {"Al": 2.92, "Hf": 4.72, "N": -2.93, "O": -2.43, "Y": 3.91}}, "run_times": ["r²SCAN+rVV10 relaxation, perturbation theory with a field and Allen–Feldman sums in our DFT code, 6 runs (98 to 103 atoms): 701 to 806 s each on 16 vCPUs (AMD EPYC)."]}